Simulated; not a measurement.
{"formula": "BaCO3", "space_group": "Pnma", "property": "relaxed structure and ground state", "method": {"name": "RPBE", "program": "dft", "in_general": "The crystal is relaxed with density functional theory in a plane-wave PAW code, using RPBE, a GGA functional, with spin. DFT starts from a learned potential's guess (PET-MAD or PET-OMat) where that lies near the starting structure, and from the starting structure too where the guess goes far. A few collinear magnetic orders are tried wherever a moment survives, and the relaxation keeps the starting symmetry unless such an order lowers it. All this is at 0 K, for perfectly ordered crystals, without zero-point energy, spin–orbit coupling, a Hubbard U or long-range dispersion forces."}, "values": {"volume_Å3_per_atom": 16.64, "density_g_per_cm3": 3.94, "formation_energy_eV_per_atom": -2.169, "band_gap_eV": 4.58, "least_direct_gap_eV": 4.58, "magnetic_order": "none"}, "structure": {"cell": {"a": 6.796, "b": 5.417, "c": 9.042}, "sites": [["Ba", "4c", 0.2461, 0.25, 0.0835], ["C", "4c", 0.0764, 0.25, 0.7431], ["O", "4c", 0.0828, 0.25, 0.5989], ["O", "8d", 0.0771, 0.0414, 0.8153]], "relaxed_in": "RPBE", "starting_structure": "a measured one from the Crystallography Open Database", "before_relaxation": {"space_group": "Pnma", "cell": {"a": 6.434, "b": 5.315, "c": 8.904}, "sites": [["Ba", "4c", 0.2456, 0.25, 0.0836], ["C", "4c", 0.0783, 0.25, 0.7444], ["O", "4c", 0.0894, 0.25, 0.5989], ["O", "8d", 0.082, 0.0399, 0.8168]]}}, "measured": ["Measured at an unlisted temperature: a = 6.434 Å, b = 5.315 Å and c = 8.904 Å (Antao and Hassan, The Canadian Mineralogist, 2009; COD 9013804). The relaxed volume is 9.3% larger. In the measured cell, the relaxed fractional coordinates put every atom within 0.05 Å of its measured place."], "notes_on_the_results": {"notes": ["Relaxed BaCO₃: space group Pnma, 20 atoms in the primitive cell, 16.64 Å³ per atom, 3.94 g/cm³", "Neighbours: Ba has 9 O at 2.82 to 2.95 Å. C has 3 O (1 at 1.30 and 2 at 1.31 Å). O1 has 1 C at 1.30 Å and 3 Ba (1 at 2.82 and 2 at 2.95 Å). O2 has 1 C at 1.31 Å and 3 Ba (1 at 2.86, 1 at 2.89 and 1 at 2.91 Å). The shortest Ba–C distance is 3.29 Å.", "Formation energy: −2.169 eV per atom, from bcc Ba (space group Im-3m), graphite (space group P6_3/mmc) and O₂ molecules.", "Magnetism: no moments survive from a start with parallel spins.", "Band gap (RPBE): 4.58 eV, direct, at Γ."]}, "run_times": {"this_calculation": ["RPBE single point, 2 runs (20 atoms): 8 s (36 k-points, spin-polarised) and 16 s (120 k-points) on 4 vCPUs (AMD EPYC).", "RPBE relaxation, 2 runs (20 atoms, 36 k-points): 11 s (2 steps) and 15 s (7 steps) on 4 vCPUs (AMD EPYC).", "RPBE single point with band energies (20 atoms, 36 k-points, bands at 56 k-points): 5 s on 16 vCPUs (AMD EPYC).", "RPBE single point with band energies (20 atoms, 36 k-points, bands at 12 k-points): 9 s on 4 vCPUs (AMD EPYC).", "Together these used 5.3 vCPU-minutes."]}}